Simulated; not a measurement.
{"formula": "Nb2Ni2Sn", "space_group": "Cmmm", "property": "orbital make-up of the electronic states", "method": {"name": "r²SCAN, with Löwdin's projections of the states", "program": "our DFT code", "known_error": "In our tests on 61 crystals, our DFT code and VASP agreed within 0.05 eV on a centre and 1 point on a share nine times in ten, but another choice of orbitals often changes a share by 10 to 60% of itself, and typically moves a centre by 0.1 eV, or by 0.3 for an early metal's d and 0.7 for a metal's p."}, "notes": ["Our DFT code projects the states on free atoms' orbitals, made orthogonal by Löwdin's method, and our own script averages over energy, so counts and shares are approximate.", "A shell's centre is the mean energy of the middle 80% of its filled states, over all its element's atoms, and its marks are the means around their 10% and 90% points. Its count includes its share of the bonds, so a formally empty shell has one too.", "Energies are from the Fermi level, and states are counted down to −12 eV, or −17 for Nb 4d, Sn 5s and Sn 5p. A shell may have gaps between its marks, so its centre is a mean and needn't be a level. Weight in a distant band can pull a mark far out, and the centre too.", "Densities of states are of both spins, and are converged to about 5%, except beside narrow peaks and in dips. Those at the Fermi level are averaged over about 0.1 eV, so beside a steep edge they take in its tail.", "The rest of the states lies in shells that aren't named, such as most elements' outer s, or in no orbital, as between the atoms. Most metals' empty p shells aren't projected on, so their neighbours' counts and shares take in part of that weight.", "These states are calculated without spin–orbit coupling, which would split Sn 5p."], "caution": "The crystal's structure or ground state is in some doubt; see the notes after the results.", "structure": {"cell": {"a": 4.173, "b": 12.773, "c": 2.903}, "sites": [["Nb", "4i", 0, 0.131, 0], ["Ni", "4j", 0, 0.2996, 0.5], ["Sn", "2c", 0.5, 0, 0.5]], "relaxed_in": "r²SCAN", "starting_structure": "a calculated one from the Alexandria database"}, "values": {"filled_shells": {"Nb 4d": {"electrons_per_atom": 4.4, "centre_eV": -2.48, "lower_mark_eV": -5.0, "upper_mark_eV": -0.5}, "Ni 3d": {"electrons_per_atom": 8.8, "centre_eV": -2.31, "lower_mark_eV": -3.7, "upper_mark_eV": -1.0}, "Sn 5s": {"electrons_per_atom": 1.3, "centre_eV": -8.45, "lower_mark_eV": -10.6, "upper_mark_eV": -3.0}, "Sn 5p": {"electrons_per_atom": 2.9, "centre_eV": -3.86, "lower_mark_eV": -7.2, "upper_mark_eV": -1.2}}, "states_at_the_fermi_level_per_eV_per_atom": 0.58, "mean_states_per_eV_per_atom_in_ranges_from_the_fermi_level": {"−1.5 to 0 eV": 1.01, "−0.3 to 0 eV": 0.67, "0 to 0.3 eV": 0.58, "0 to 1.5 eV": 0.67}, "shares_at_the_fermi_level_percent": {"Nb 4d": 52, "Ni 3d": 32, "Sn 5p": 7, "Sn 5s": 1, "the rest": 8}, "states_at_the_fermi_level_per_eV_per_atom_of_its_element": {"Nb 4d": 0.76, "Ni 3d": 0.47, "Sn 5s": 0.03, "Sn 5p": 0.2}}, "ground_state": {"method": "r²SCAN", "program": "our DFT code", "energy_above_hull_meV_per_atom": 79, "magnetic_order": "none"}, "notes_on_the_results": {"notes": ["Within 1.5 eV of the Fermi level the density of states, per eV and atom and averaged over about 0.1 eV, is highest (1.82) at the lower end of that range. Within 1.5 eV of the Fermi level it is lowest (0.58) at +0.10 eV.", "The remaining notes are on the crystal's structure and ground state.", "Another structure of this formula, one built by analogy with a form of Zr₂Ni₂Sn, in space group P4_2/mnm, lies 62 meV per atom below the crystal."]}, "run_times": {"this_property": ["Our DFT code, r²SCAN single point with density of states (5 atoms, 972 k-points, 6,647-point k-mesh for the density of states): 21 s on 16 vCPUs (Intel Xeon)."]}}